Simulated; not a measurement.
{"formula": "LaY2Mg9", "space_group": "R-3m", "property": "orbital make-up of the electronic states", "method": {"name": "r²SCAN, with Löwdin's projections of the states", "program": "our DFT code", "known_error": "In our tests on 61 crystals, our DFT code and VASP agreed within 0.05 eV on a centre and 1 point on a share nine times in ten, but another choice of orbitals often changes a share by 10 to 60% of itself, and typically moves a centre by 0.1 eV, or by 0.3 for an early metal's d and 0.7 for a metal's p."}, "notes": ["Our DFT code projects the states on free atoms' orbitals, made orthogonal by Löwdin's method, and our own script averages over energy, so counts and shares are approximate.", "A shell's centre is the mean energy of the middle 80% of its filled states, over all its element's atoms, and its marks are the means around their 10% and 90% points. Its count includes its share of the bonds, so a formally empty shell has one too.", "Energies are from the Fermi level, and states are counted down to −12 eV, or −17 for La 5d and Y 4d. A shell may have gaps between its marks, so its centre is a mean and needn't be a level. Weight in a distant band can pull a mark far out, and the centre too.", "Densities of states are of both spins, and are converged to about 5%, except beside narrow peaks and in dips. Those at the Fermi level are averaged over about 0.1 eV, so beside a steep edge they take in its tail.", "The d shells of La and Y are wide enough to take in part of the neighbours' states, so their weight in the filled states and at the Fermi level can be too high.", "The f shell of La is empty in the free atom, so its count is mixed in from other states, and its weight in the filled states and at the Fermi level depends much on the projection."], "caution": "Some of these results are doubtful; see the notes after them.", "structure": {"cell": {"a": 6.07, "c": 29.497}, "sites": [["La", "3a", 0, 0, 0], ["Y", "6c", 0, 0, 0.1441], ["Mg", "3b", 0, 0, 0.5], ["Mg", "6c", 0, 0, 0.3341], ["Mg", "18h", 0.1642, 0.8358, 0.2487]], "relaxed_in": "r²SCAN", "starting_structure": "a calculated one from the Alexandria database"}, "values": {"filled_shells": {"La 5d": {"electrons_per_atom": 2.9, "centre_eV": -1.24, "lower_mark_eV": -3.5, "upper_mark_eV": -0.2}, "La 4f": {"electrons_per_atom": 0.1, "centre_eV": -0.75, "lower_mark_eV": -2.3, "upper_mark_eV": -0.1}, "Y 4d": {"electrons_per_atom": 2.4, "centre_eV": -1.01, "lower_mark_eV": -3.0, "upper_mark_eV": -0.1}}, "states_at_the_fermi_level_per_eV_per_atom": 0.8, "mean_states_per_eV_per_atom_in_ranges_from_the_fermi_level": {"−1.5 to 0 eV": 0.64, "−0.3 to 0 eV": 0.8, "0 to 0.3 eV": 0.81, "0 to 1.5 eV": 0.73}, "shares_at_the_fermi_level_percent": {"Y 4d": 43, "La 5d": 16, "La 4f": 1, "the rest": 41}, "states_at_the_fermi_level_per_eV_per_atom_of_its_element": {"La 5d": 1.49, "La 4f": 0.13, "Y 4d": 2.04}}, "ground_state": {"method": "r²SCAN", "program": "our DFT code", "energy_above_hull_meV_per_atom": 17, "magnetic_order": "antiferromagnetic", "kind_of_order_is_decided_in_this_method": false}, "notes_on_the_results": {"notes": ["Within 1.5 eV of the Fermi level the density of states, per eV and atom and averaged over about 0.1 eV, is highest (2.12) at the upper end of that range. Within 1.5 eV of the Fermi level it is lowest (0.33) at +0.85 eV.", "The rest of the states lies in shells that aren't named, such as most elements' outer s, or in no orbital, as between the atoms. At the Fermi level it is so large that the named shells are a poor description. Most metals' empty p shells aren't projected on, so their neighbours' counts and shares take in part of that weight.", "The remaining notes are on the crystal's structure and ground state.", "The magnetic order is undecided, since the lowest states are too close to rank with confidence. DFT often gives a metal weak moments that the real one lacks, so this one's may not be real."]}, "run_times": {"this_property": ["Our DFT code, r²SCAN single point with density of states (24 atoms, 7×7×7 k-mesh, 13×13×13 k-mesh for the density of states, spin-polarised): 7.2 min on 16 vCPUs (AMD EPYC)."]}}